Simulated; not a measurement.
{"material": "amorphous As₅₆Te₄₄", "family": "chalcogenide glasses", "design": {"Ge": 0, "As": 56, "Sb": 0, "Si": 0, "Ga": 0, "chalcogens": {"Te": 100}}, "nominal_atomic_percent": {"As": 56, "Te": 44.0}, "method": "A learned potential (a NEP fitted to r²SCAN-D3) cooled 16 melts of about 400 atoms from 1400 K at 0.5 K/ps in LAMMPS. The melts were cooled under 0.1 GPa, which was then released. The densities and neighbours are the potential's, at 300 K, over the 16 that stayed amorphous. The mean coordination counts an atom's neighbours, which lie within 1.18 times the sum of the covalent radii. The neighbours are counted in the same way. The rest are means over small cells, which the potential quenched faster. r²SCAN-D3 in the DFT code relaxed the atoms without spin, in a cell whose volume the potential had set, and HSE06 was run on the result. A gap lies between a cell's highest filled and lowest empty levels at Γ. The gap without tail states leaves about four orbitals per hundred atoms out of each band. The formation energy is from the elements' crystals, with no correction. The quench is many orders of magnitude faster than any real melt's, and the glass has no hydrogen or pores, so a deposited film may be denser or lighter. This composition may crystallise or unmix when it is really melted. In tests r²SCAN-D3 lowered the potential's resting cells by 20 to 75 meV/atom, so the potential's structures are approximate.", "check_against_measurements": {"summary": "This method's density was compared with 44 bulk chalcogenide glasses. It was 5% low on average and 12% low at worst, and a change between any two was off by 4.4% (root mean square). Between like glasses of one series it did no better than keeping the volume of an atom constant. The error follows the composition, for a reason that is unchecked. Ge–As–Se glasses with at most 25% Ge and at least 60% Se were 6 to 10% too light and GeS₂ 12%, while selenides with 33 to 40% Ge were within 2%, glasses with Ga within about 3%, and tellurides 0 to 5% too light. The number density is the same quantity over the known mean mass, so it has the same errors. No deposited film was compared, and nor was any gap, formation energy or coordination number.", "properties": {"density": {"bar": "met", "least_change_taken_as_resolved": "13%"}, "number density": {"bar": "met", "least_change_taken_as_resolved": "13%"}}}, "density_g_per_cm3": {"mean": 5.265, "standard_error": 0.009}, "atoms_per_nm3": {"mean": 32.318, "standard_error": 0.054}, "mean_coordination": {"mean": 2.667, "standard_error": 0.007}, "formation_energy_ev_per_atom": {"mean": 0.118, "standard_error": 0.001}, "r2scan_gap_ev": {"mean": 0.586, "standard_error": 0.036}, "r2scan_gap_without_tail_states_ev": {"mean": 1.057, "standard_error": 0.018}, "hse06_gap_ev": {"mean": 0.839, "standard_error": 0.055}, "hse06_gap_without_tail_states_ev": {"mean": 1.39, "standard_error": 0.021}, "each_glass_density_g_per_cm3": [5.318, 5.249, 5.283, 5.283, 5.284, 5.272, 5.261, 5.237, 5.279, 5.294, 5.232, 5.172, 5.253, 5.233, 5.302, 5.281], "neighbours": {"As": {"As": {"number": 1.902, "distance_angstrom": 2.511}, "Te": {"number": 1.15, "distance_angstrom": 2.681}}, "Te": {"As": {"number": 1.464, "distance_angstrom": 2.681}, "Te": {"number": 0.714, "distance_angstrom": 2.918}}}, "small_cells": {"asked": 6, "relaxed": 6, "with_hse06": 6, "whose_relaxation_ended_early": 0, "with_crystalline_order": 0}, "run_times": ["a learned potential's quench at 0.5 K/ps in LAMMPS, 4 melts to a run, 4 runs (400 atoms): 4,538 to 5,617 s each on 4 vCPUs (AMD EPYC, Intel Xeon).", "a learned potential's quench of 6 small cells in LAMMPS (79 atoms): 221 s on 4 vCPUs (AMD EPYC).", "r²SCAN-D3 relaxation, 6 runs (79 to 82 atoms): 166 to 471 s each on 16 vCPUs (AMD EPYC, Intel Xeon).", "r²SCAN-D3 single point, 6 runs (79 to 82 atoms): 13 to 16 s each on 16 vCPUs (Intel Xeon).", "HSE06 single point, 6 runs (79 to 82 atoms): 32 to 112 s each on 16 vCPUs (Intel Xeon)."]}